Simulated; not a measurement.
{"formula": "VW2", "space_group": "I4/mmm", "property": "electric field gradients and quadrupole couplings", "method": {"name": "r²SCAN", "program": "dft", "known_error": "In our tests on 74 crystals, 83 quadrupole couplings of various elements lay typically 10% from the measured ones, and within 25% four times in five, though small ones can be far off."}, "notes": ["The gradients are for atoms at rest. Vzz is the tensor's principal value of largest size. A coupling is the size of eQVzz/h, for the isotope's tabulated quadrupole moment Q (Stone, IAEA, INDC(NDS)-0833, 2021).", "Spin–orbit coupling is left out, which can move the gradients at and beside W. In our tests it moved some heavy elements' by next to nothing, and Bi's in Bi₂Se₃ by over half.", "We haven't compared a gradient at W with measurement, so the known error doesn't cover it."], "caution": "Some of these results are doubtful; see the notes after them.", "structure": {"cell": {"a": 3.106, "c": 9.283}, "sites": [["V", "2a", 0, 0, 0], ["W", "4e", 0, 0, 0.3352]], "relaxed_in": "r²SCAN", "starting_structure": "a calculated one from the Open Quantum Materials Database"}, "values": {"sites": {"V": {"Vzz_1e21_V_per_m2": 0.28, "asymmetry": 0.0, "Vzz_axis": "along c", "isotope": "51V", "quadrupole_coupling_size_MHz": 0.356, "highest_NQR_line_MHz": 0.076}, "W": {"Vzz_1e21_V_per_m2": -1.12, "asymmetry": 0.0}}}, "ground_state": {"method": "r²SCAN", "program": "dft", "energy_above_hull_meV_per_atom": 0, "magnetic_order": "none"}, "notes_on_the_results": {"notes": ["By Löwdin's projections, V's d orbitals hold 3.95 electrons, and dxy + dx²−y² − (dxz + dyz)/2 − dz² is −0.01, with z along the axis of Vzz. These counts move charge from anions to cations, so they compare only between sites with like neighbours, and to about 0.03 electron. A positive imbalance makes Vzz more positive, but uneven p orbitals, which aren't counted, often outweigh it.", "At W, a coarser mesh of k-points may change the gradient by up to a quarter, or by 0.04 × 10²¹ V/m² where it is small."]}, "run_times": {"this_property": ["r²SCAN single point with electric field gradients (3 atoms, 23,328 k-points): 13 s on 16 vCPUs (AMD EPYC).", "r²SCAN single point with electric field gradients (3 atoms, 9,000 k-points): 15 s on 4 vCPUs (AMD EPYC).", "r²SCAN single point (3 atoms, 4,500 k-points): 12 s on 4 vCPUs (AMD EPYC).", "Together these used 5.3 vCPU-minutes."]}}